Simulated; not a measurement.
{"formula": "Gd3NbO7", "space_group": "Cmcm", "property": "surface energy and band edges", "of": {"face": "(0 0 1)", "terminations": ["2 O, with GdNb at 0.24 Å beneath it as cut", "Gd2O3, with 2 O at 1.65 Å beneath it as cut"]}, "method": {"name": "r²SCAN on a slab, with HSE06 for the band edges that are marked so", "program": "dft", "known_error": "Magnets with a gap are untested, and on ten faces of other crystals ionisation energies were on average 0.8 eV too low in r²SCAN and 0.4 eV off in HSE06, and up to 1.7 and 1.1 too low."}, "notes": ["The slab was started in the crystal's magnetic order, and no other was tried at the face.", "The band edges are the crystal's own, and leave out the face's states in the gap, which either side may hold.", "The moments are sizes, for each element's outermost atoms, however deep those lie. Each is within a sphere whose radius is about 0.4 of its atom's shortest bond, so a change in that bond at the face changes the value by that alone.", "The cut breaks 15.1 Gd–O (2.32 to 2.44 Å) and 2.5 Nb–O (2.01 Å) bonds per nm², for the two new faces together.", "The slab's two sides differ, so its energy and stress are their means, and any pair of numbers is in the order of the terminations.", "The slab's atoms weren't shaken in DFT, so any distortion that orders the orbitals at the face may have been missed. In our tests with a U on six faces whose ions have a choice of orbitals, shaking lowered two surface energies, by 12 and 23%.", "The slab is bare and stoichiometric. A learned potential (PET-OMat, with Tb for Gd) chose its cut and starting positions, from which r²SCAN relaxed it, with its middle held. A reconstruction may have been missed.", "The remaining notes are on the crystal's structure and ground state.", "In a wide-gap oxide of Ti, V, Nb, Ta, Mo or W, the gap in r²SCAN is typically 0 to 15% below the measured edge of absorption, by our tests.", "r²SCAN can choose the wrong magnetic order, or give one to a crystal that really has none."], "caution": "Some of these results are doubtful; see the notes after them.", "values": {"mean_surface_energy_J_per_m2": 1.1, "ionisation_energy_eV": [5.18, 4.47], "electron_affinity_eV": [1.96, 1.25], "ionisation_energy_hse06_eV": [5.89, 5.14], "electron_affinity_hse06_eV": [1.59, 0.84], "empty_surface_states_below_conduction_bottom_eV": 0.23, "mean_tensile_surface_stress_averaged_over_directions_N_per_m": 0.2, "outer_atoms_move_out_from_slab_middle_A": [{"O": {"least": -0.18, "greatest": 0.24}}, {"Gd": -0.23, "O": {"least": -0.16, "greatest": 0.02}}], "moment_within_spheres_of_topmost_atoms_μB": [{"Gd": 6.79}, {"Gd": 6.8}], "their_moment_within_spheres_in_the_crystal_μB": [{"Gd": 6.87}, {"Gd": 6.83}]}, "structure": {"cell": {"a": 7.479, "b": 10.617, "c": 7.563}, "sites": [["Gd", "4a", 0, 0, 0], ["Gd", "8g", 0.2325, 0.2678, 0.25], ["Nb", "4b", 0, 0.5, 0], ["O", "4c", 0, 0.1365, 0.25], ["O", "4c", 0, 0.4361, 0.25], ["O", "4c", 0, 0.871, 0.25], ["O", "16h", 0.1952, 0.3765, 0.5315]], "relaxed_in": "r²SCAN", "starting_structure": "a calculated one from the Materials Project", "slab": {"atoms": 66, "thickness_A": 22.7, "surface_cell": {"a": 6.49, "b": 6.49, "gamma": 109.7}}}, "ground_state": {"method": "r²SCAN", "program": "dft", "energy_above_hull_meV_per_atom": 0, "magnetic_order": "antiferromagnetic", "kind_of_order_is_decided_in_this_method": false}, "notes_on_the_results": {"notes": ["Relaxing forms new Nb–O bonds of 2.14 Å in place of severed ones.", "It moves O atoms by up to 2.1 Å, so the values are of a face that has rearranged, and may no longer end as it was cut.", "The surface energy isn't converged with thickness, or else the two slabs' spins or orbitals are in different states: a thinner slab gives 1.21 J/m².", "The lowest of the face's empty states lies only 1.47 eV under the lower of the two vacuum levels. If it's on that side, it may reach well outside the face.", "The remaining notes are on the crystal's structure and ground state.", "The magnetic order is undecided, since the lowest states are too close to rank with confidence.", "The gap depends on the order: in r²SCAN and on the same k-points, another state, with a net moment of 7.0 μB per formula unit, has a gap that is 0.19 eV narrower."]}, "run_times": {"this_property": ["The learned potential PET-OMat, first guess at the structure, which DFT may not use (22 atoms): 13 s on 4 vCPUs (AMD EPYC).", "The learned potential PET-OMat, screening and relaxations of candidate slabs, 4 runs: from 2.2 min (at most 200 atoms, 1 face) to 8.3 min (at most 96 atoms, 13 faces) on 16 vCPUs (Intel Xeon), summing to 17 min.", "r²SCAN relaxation in a fixed cell, 6 runs (spin-polarised, cell with vacuum): from 5.7 min (44 atoms, 9 k-points, 6 steps) to 3.8 h (132 atoms, 6 k-points, 9 steps) on 16 vCPUs (AMD EPYC), summing to 5.3 h.", "r²SCAN single point, 14 runs (spin-polarised): from 24 s (22 atoms, 48 k-points) to 79 min (132 atoms, 6 k-points, cell with vacuum) on 16 vCPUs, summing to 1.9 h.", "r²SCAN single point with band energies, 3 runs (spin-polarised, cell with vacuum): from 10 min (66 atoms, 16 k-points, bands at 20 k-points) to 1.9 h (132 atoms, 6 k-points, bands at 14 k-points) on 16 vCPUs (AMD EPYC), summing to 2.3 h.", "r²SCAN single point with band energies, 2 runs (22 atoms, bands at 1 k-point, spin-polarised): 1.8 min (3×3×3 k-mesh) and 1.9 min (36 k-points) on 4 vCPUs (AMD EPYC).", "HSE06 single point with band energies (22 atoms, 3×3×3 k-mesh, bands at 3 k-points, spin-polarised): 9.0 min on 16 vCPUs (AMD EPYC).", "HSE06 single point (88 atoms, 2 k-points, spin-polarised, cell with vacuum): 64 min on 32 vCPUs (AMD EPYC).", "HSE06 single point, 2 runs (44 atoms, 4 k-points, spin-polarised, cell with vacuum): 33 to 48 min each on 16 vCPUs.", "Together these used 215 vCPU-hours.", "These runs were for 3 cuts of its faces together."]}}